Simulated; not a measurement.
{"formula": "Sc5TaC4", "space_group": "C2/m", "property": "surface energy and work function", "of": {"face": "(2 0 -1)", "terminations": ["Sc, with Sc at 0.10 Å and 2 C at 1.38 Å beneath it as cut", "Sc, with 2 C at 1.28 Å beneath it as cut"]}, "method": {"name": "r²SCAN on a slab", "program": "dft", "known_error": "In our r²SCAN tests, work functions were 0.2 eV too low on average and up to 0.7 (37 faces of 16 crystals), and five elements' mean surface energies within 21% of measurement; compounds' are untested."}, "notes": ["The surface stress is rough: in our test on one face of a metal, it went from 0.8 to 1.9 N/m with the mesh and the thickness.", "The cut parts a slightly buckled plane of atoms, and a face that ends in the whole plane can have very different values.", "The cut breaks 43.2 Sc–Sc (3.16 to 3.51 Å), 14.4 Sc–C (2.35 to 2.37 Å) and 3.6 Sc–Ta (3.28 Å) bonds per nm², for the two new faces together.", "The slab's two sides differ, so its energy and stress are their means, and any pair of numbers is in the order of the terminations.", "The slab is bare and stoichiometric. A learned potential (PET-OMat) chose its cut and starting positions, from which r²SCAN relaxed it, with its middle held. A reconstruction may have been missed, and no other thickness was tried.", "The values leave out spin–orbit coupling."], "values": {"mean_surface_energy_J_per_m2": 2.05, "work_function_eV": [3.5, 2.46], "mean_tensile_surface_stress_averaged_over_directions_N_per_m": -0.9, "outer_atoms_move_out_from_slab_middle_A": [{"Sc": -0.24}, {"Sc": -0.13}]}, "structure": {"cell": {"a": 14.25, "b": 3.26, "c": 6.569, "beta": 103.22}, "sites": [["Sc", "2a", 0, 0, 0], ["Sc", "4i", 0.3334, 0, 0.6486], ["Sc", "4i", 0.3396, 0, 0.1857], ["Ta", "2c", 0, 0, 0.5], ["C", "4i", 0.1629, 0, 0.5848], ["C", "4i", 0.4994, 0, 0.7421]], "relaxed_in": "r²SCAN", "starting_structure": "a calculated one from the Alexandria database", "slab": {"atoms": 30, "thickness_A": 16.1, "surface_cell": {"a": 3.26, "b": 8.67, "gamma": 79.2}}}, "ground_state": {"method": "r²SCAN", "program": "dft", "energy_above_hull_meV_per_atom": 0, "magnetic_order": "none"}, "notes_on_the_results": {"notes": ["Another cut of this face gives 1.93 J/m²."]}, "run_times": {"this_property": ["The learned potential PET-OMat, first guess at the structure, which DFT may not use (10 atoms): 10 s on 4 vCPUs (AMD EPYC).", "The learned potential PET-OMat, screening and relaxations of candidate slabs, 3 runs (at most 112 atoms): from 54 s (1 face) to 3.8 min (17 faces) on 16 vCPUs (Intel Xeon), summing to 5.8 min.", "r²SCAN relaxation in a fixed cell, 5 runs (cell with vacuum): from 18 s (20 atoms, 72 k-points, 4 steps) to 1.9 min (60 atoms, 30 k-points, 6 steps) on 16 vCPUs, summing to 5.7 min.", "r²SCAN single point, 8 runs: from 19 s (20 atoms, 153 k-points, cell with vacuum) to 1.9 min (60 atoms, 63 k-points, cell with vacuum) on 16 vCPUs, summing to 6.8 min.", "r²SCAN single point, 2 runs (10 atoms): 3 s (1,530 k-points) and 3 s (1,547 k-points) on one H100 GPU.", "Together these used 4.9 vCPU-hours and 7 s of an H100.", "These runs were for 5 cuts of its faces together."]}}